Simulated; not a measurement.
{"subject": "Diffusion of Rh along the Σ11 (113)[1-10] symmetric tilt boundary of Cu (fcc)", "series": ["Solutes and the host's own atoms diffusing along the Σ11 (113)[1-10] symmetric tilt boundary of Cu (fcc), in which the moving element changes", "Diffusion of Rh along grain boundaries of Cu (fcc), in which the boundary changes", "Diffusion of Rh along the Σ11 (113)[1-10] symmetric tilt boundary of metals, in which the host changes"], "method": "Plane-wave PAW r²SCAN in our DFT code, at a cutoff of 450 eV, with no spin–orbit coupling, zero-point energy, tunnelling or entropy. The periodic cell has 176 sites and one defect, 9.8 Å from its images. Its size is fixed, as are the atoms at its second boundary, 12.0 Å away. The perfect crystal's cell has 108 sites, and meshes that are about as dense. A learned potential proposed the defect's forms and the hops between them, some of several atoms at once, within about 4.5 Å of the boundary. An optimiser of ours then relaxed on r²SCAN's forces the forms that might be lowest, and the forms and saddles of the lowest routes, aiming at 0.03 eV/Å, on 4 k-points and with a Gaussian smearing of 0.25 eV. Those runs had no spin. It passed by those of the host's hops that the potential, corrected by the case's DFT results, put about 0.3 eV or more under their route's top. Hops in which atoms pass from site to site in a ring round the cell were left out. Each relaxed hop was traced from end to end, in steps that move no atom by more than about 1 Å, so a short one may have no points but its ends and its top. No frequencies were calculated. Each energy is a single point on 30 k-points, with a search for lower electronic states, extrapolated from a smearing of 0.15 eV. There the program solves a few k-points and interpolates to the rest, and the search's trials take a coarser mesh. The other methods are such single points on r²SCAN's deciding structures, on 30 k-points, scaled to their own volume of Cu: PBEsol (360 eV, lengths × 0.9964) and RPBE (360 eV, lengths × 1.0269). Lengths, charges and moments are r²SCAN's. A route is a chain of hops that carries Rh on without end, at least partly along the named direction, and its migration barrier is its highest point over that defect's lowest form. A guest and its vacancy or extra atom travel together, within about half the cell's width, so routes on which they part are left out. Each activation energy counts from the lowest state in its own cell, so where the boundary binds the mover it can have a higher one than the crystal and still carry more. An activation energy adds the cost of forming that defect from the lowest state of Rh in the same cell, with the host's atoms taken from or given to the perfect crystal.", "known_errors": "In random cases without a gap, a second search, twice as hard and on another potential, changed the easiest direction's value by 0.03 eV on average (2% of the mean value), and by over 0.1 eV in 4 of 32, and the other direction's by 0.02 eV on average (1% of the mean value), and by over 0.1 eV in 3 of 32. In tests, mostly of metals' grain boundaries, a new search in a cell of about twice the area changed the easiest direction's value by 0.15 eV on average (8% of the mean value), and by over 0.1 eV in 7 of 12, and the other direction's by 0.13 eV on average (6% of the mean value), and by over 0.1 eV in 3 of 11. One ordered boundary or interface at 0 K isn't a real one, which is more disordered and has many routes.", "lab_check": "This sort missed its lab check, of activation energies in metals. Differences between guests in one metal were off by 0.41 eV, or 148% of their measured size. Differences between metals' self-diffusion were off by 0.50 eV, or 54% of their measured size. Most guests' measurements are of the triple product, which includes segregation, and were compared with the route's top over the guest in the perfect crystal. The median of three of our higher-energy boundaries stood for a polycrystal. Each was taken in its easiest direction, though a real polycrystal needs the harder ones too.", "clean_boundary": {"method": "r²SCAN", "crystal": "fcc", "sigma": 11, "disorientation_deg": 50.48, "energy_J_m2": 0.348, "excess_volume_A": 0.14, "work_of_separation_J_m2": 3.36, "roomiest_hole_radius_A": 1.92, "roomiest_hole_radius_in_the_bulk_A": 1.79, "repeat_in_coincidence_cells": 1, "found_by": "A search of 2,376 trials on interatomic potentials, ranked by the learned PET-MAD, varied the grains' slide, the boundary's number of atoms and its repeat, at the crystal's composition. r²SCAN relaxed the lowest candidates, and this is the lowest of those that ended soundly, or the simplest that ties with it."}, "in_the_perfect_crystal": [{"defect": "Rh on a site", "searched": {"PET-MAD": {"starts": 5, "forms": 1}, "r²SCAN": {"forms": 1}}, "forms": [{"form": "A", "Rh": {"neighbours_A": {"Cu": [2.56, 2.56, 2.56, 2.56, 2.56, 2.56, 2.56, 2.56, 2.56, 2.56, 2.56, 2.56]}, "next_atom_beyond_those_A": 3.58, "Voronoi_volume_A3": 11.9, "from_the_nearest_Cu_site_A": 0.0, "Bader_charge_e": -0.42}, "over_the_lowest_form_eV": {"r²SCAN": 0.0}}], "lowest_form_over_the_lowest_state_of_Rh_here_eV": {"r²SCAN": 0.0, "PBEsol": 0.0, "RPBE": 0.0}}, {"defect": "Rh in place of Cu, with one Cu vacancy", "searched": {"PET-MAD": {"starts": 20, "forms": 6, "paths": 9}, "r²SCAN": {"forms": 6, "paths": 1}}, "forms": [{"form": "A", "Rh": {"neighbours_A": {"Cu": [2.55, 2.55, 2.55, 2.55, 2.55, 2.55, 2.55, 2.55, 2.56, 2.56, 2.56, 2.56]}, "next_atom_beyond_those_A": 3.57, "Voronoi_volume_A3": 11.8, "from_the_nearest_Cu_site_A": 0.01, "Bader_charge_e": -0.44}, "emptiest_Cu_site_before_it_was_emptied": {"neighbours_A": {"Cu": [2.53, 2.53, 2.53, 2.53, 2.53, 2.53, 2.53, 2.53, 2.53, 2.53, 2.53, 2.53]}, "next_atom_beyond_those_A": 3.58, "Voronoi_volume_A3": 11.4}, "nearest_atom_to_that_site_now_A": 2.5, "Rh_to_that_A": 3.57, "over_the_lowest_form_eV": {"r²SCAN": 0.0}}, {"form": "B", "Rh": {"neighbours_A": {"Cu": [2.55, 2.55, 2.56, 2.56, 2.56, 2.56, 2.56, 2.56, 2.56, 2.56, 2.56, 2.56]}, "next_atom_beyond_those_A": 3.56, "Voronoi_volume_A3": 11.9, "from_the_nearest_Cu_site_A": 0.01, "Bader_charge_e": -0.43}, "emptiest_Cu_site_before_it_was_emptied": {"neighbours_A": {"Cu": [2.53, 2.53, 2.53, 2.53, 2.53, 2.53, 2.53, 2.53, 2.53, 2.53, 2.53, 2.53]}, "next_atom_beyond_those_A": 3.58, "Voronoi_volume_A3": 11.4}, "nearest_atom_to_that_site_now_A": 2.49, "Rh_to_that_A": 5.65, "over_the_lowest_form_eV": {"r²SCAN": 0.03}}, {"form": "C", "Rh": {"neighbours_A": {"Cu": [2.55, 2.55, 2.55, 2.56, 2.56, 2.56, 2.56, 2.56, 2.56, 2.56, 2.56, 2.59]}, "next_atom_beyond_those_A": 3.57, "Voronoi_volume_A3": 11.9, "from_the_nearest_Cu_site_A": 0.01, "Bader_charge_e": -0.42}, "emptiest_Cu_site_before_it_was_emptied": {"neighbours_A": {"Cu": [2.53, 2.53, 2.53, 2.53, 2.53, 2.53, 2.53, 2.53, 2.53, 2.53, 2.53, 2.53]}, "next_atom_beyond_those_A": 3.58, "Voronoi_volume_A3": 11.4}, "nearest_atom_to_that_site_now_A": 2.46, "Rh_to_that_A": 5.05, "over_the_lowest_form_eV": {"r²SCAN": 0.06}}, {"form": "D", "Rh": {"neighbours_A": {"Cu": [2.52, 2.53, 2.53, 2.53, 2.55, 2.55, 2.58, 2.58, 2.58, 2.58, 2.58]}, "next_atom_beyond_those_A": 3.5, "Voronoi_volume_A3": 12.8, "from_the_nearest_Cu_site_A": 0.06, "Bader_charge_e": -0.4}, "emptiest_Cu_site_before_it_was_emptied": {"neighbours_A": {"Cu": [2.53, 2.53, 2.53, 2.53, 2.53, 2.53, 2.53, 2.53, 2.53, 2.53, 2.53, 2.53]}, "next_atom_beyond_those_A": 3.58, "Voronoi_volume_A3": 11.4}, "nearest_atom_to_that_site_now_A": 2.47, "Rh_to_that_A": 2.47, "over_the_lowest_form_eV": {"r²SCAN": 0.07}}], "lowest_form_over_the_lowest_state_of_Rh_here_eV": {"r²SCAN": 1.14, "PBEsol": 1.24, "RPBE": 0.98}, "main_hops": [{"hop": 1, "between_forms": ["D", "D"], "atoms_that_move_A": [["Rh", 2.41]], "Rh_at_the_top": {"neighbours_A": {"Cu": [2.41, 2.41, 2.41, 2.41, 2.72, 2.73, 2.73, 2.73]}, "next_atom_beyond_those_A": 3.28, "Voronoi_volume_A3": 14.8, "Bader_charge_e": -0.29}, "top_over_its_two_ends_eV": {"r²SCAN": [1.18, 1.18]}, "top_over_the_lowest_form_eV": {"r²SCAN": 1.25}}], "lowest_route_in_any_direction": {"hops_in_a_repeat": 5, "repeat_A": 2.53, "highest_hop": 1, "migration_barrier_eV": {"r²SCAN": 1.25, "PBEsol": 1.26, "RPBE": 1.13}}}, {"defect": "Rh as an interstitial, or on a site beside an interstitial Cu atom", "not_calculated": "The learned potential put this defect's forms, and any routes that it found, over 1 eV above another's."}], "at_the_boundary": [{"defect": "Rh on a site", "searched": {"PET-MAD": {"starts": 21, "forms": 5}, "r²SCAN": {"forms": 3}}, "forms": [{"form": "A", "Rh": {"height_A": 0.0, "neighbours_A": {"Cu": [2.56, 2.56, 2.57, 2.58, 2.58, 2.59, 2.59, 2.59, 2.63, 2.63, 2.63, 2.63]}, "next_atom_beyond_those_A": 3.57, "Voronoi_volume_A3": 12.5, "from_the_nearest_Cu_site_A": 0.05, "Bader_charge_e": -0.41}, "over_the_lowest_form_eV": {"r²SCAN": 0.0}}, {"form": "B", "Rh": {"height_A": 2.2, "neighbours_A": {"Cu": [2.53, 2.55, 2.55, 2.56, 2.56, 2.57, 2.57, 2.57, 2.58, 2.58, 2.59, 2.59]}, "next_atom_beyond_those_A": 3.54, "Voronoi_volume_A3": 11.9, "from_the_nearest_Cu_site_A": 0.02, "Bader_charge_e": -0.43}, "over_the_lowest_form_eV": {"r²SCAN": 0.07}}], "lowest_form_over_the_lowest_state_of_Rh_here_eV": {"r²SCAN": 0.0, "PBEsol": 0.0, "RPBE": 0.0}}, {"defect": "Rh in place of Cu, with one Cu vacancy", "searched": {"PET-MAD": {"starts": 142, "forms": 110, "paths": 137}, "r²SCAN": {"forms": 17, "paths": 9}}, "forms": [{"form": "A", "Rh": {"height_A": 0.01, "neighbours_A": {"Cu": [2.56, 2.57, 2.58, 2.58, 2.58, 2.59, 2.59, 2.6, 2.62, 2.63, 2.63, 2.63]}, "next_atom_beyond_those_A": 3.57, "Voronoi_volume_A3": 12.5, "from_the_nearest_Cu_site_A": 0.05, "Bader_charge_e": -0.4}, "emptiest_Cu_site_before_it_was_emptied": {"height_A": 1.19, "neighbours_A": {"Cu": [2.39, 2.49, 2.51, 2.51, 2.51, 2.51, 2.53, 2.53, 2.57, 2.59, 2.59]}, "next_atom_beyond_those_A": 3.48, "Voronoi_volume_A3": 11.8}, "nearest_atom_to_that_site_now_A": 2.21, "Rh_to_that_A": 4.4, "over_the_lowest_form_eV": {"r²SCAN": 0.0}}, {"form": "B", "Rh": {"height_A": 0.0, "neighbours_A": {"Cu": [2.56, 2.57, 2.57, 2.57, 2.58, 2.58, 2.58, 2.59, 2.62, 2.62, 2.64, 2.64]}, "next_atom_beyond_those_A": 3.5, "Voronoi_volume_A3": 12.5, "from_the_nearest_Cu_site_A": 0.05, "Bader_charge_e": -0.42}, "emptiest_Cu_site_before_it_was_emptied": {"height_A": 1.19, "neighbours_A": {"Cu": [2.39, 2.49, 2.51, 2.51, 2.51, 2.51, 2.53, 2.53, 2.57, 2.59, 2.59]}, "next_atom_beyond_those_A": 3.48, "Voronoi_volume_A3": 11.8}, "nearest_atom_to_that_site_now_A": 2.19, "Rh_to_that_A": 3.55, "over_the_lowest_form_eV": {"r²SCAN": 0.01}}, {"form": "C", "Rh": {"height_A": 2.15, "neighbours_A": {"Cu": [2.55, 2.55, 2.55, 2.56, 2.56, 2.56, 2.56, 2.56, 2.58, 2.59, 2.6, 2.61]}, "next_atom_beyond_those_A": 3.5, "Voronoi_volume_A3": 12.0, "from_the_nearest_Cu_site_A": 0.06, "Bader_charge_e": -0.43}, "emptiest_Cu_site_before_it_was_emptied": {"height_A": 1.19, "neighbours_A": {"Cu": [2.39, 2.49, 2.51, 2.51, 2.51, 2.51, 2.53, 2.53, 2.57, 2.59, 2.59]}, "next_atom_beyond_those_A": 3.48, "Voronoi_volume_A3": 11.8}, "nearest_atom_to_that_site_now_A": 2.16, "Rh_to_that_A": 4.03, "over_the_lowest_form_eV": {"r²SCAN": 0.06}}, {"form": "D", "Rh": {"height_A": 2.17, "neighbours_A": {"Cu": [2.51, 2.52, 2.54, 2.55, 2.55, 2.57, 2.58, 2.58, 2.59, 2.59, 2.59]}, "next_atom_beyond_those_A": 3.51, "Voronoi_volume_A3": 12.9, "from_the_nearest_Cu_site_A": 0.07, "Bader_charge_e": -0.41}, "emptiest_Cu_site_before_it_was_emptied": {"height_A": 1.19, "neighbours_A": {"Cu": [2.39, 2.49, 2.51, 2.51, 2.51, 2.51, 2.53, 2.53, 2.57, 2.59, 2.59]}, "next_atom_beyond_those_A": 3.48, "Voronoi_volume_A3": 11.8}, "nearest_atom_to_that_site_now_A": 2.2, "Rh_to_that_A": 2.45, "over_the_lowest_form_eV": {"r²SCAN": 0.15}}, {"form": "E", "Rh": {"height_A": 1.17, "neighbours_A": {"Cu": [2.43, 2.5, 2.5, 2.53, 2.57, 2.58, 2.58, 2.59, 2.61, 2.65]}, "next_atom_beyond_those_A": 3.24, "Voronoi_volume_A3": 13.4, "from_the_nearest_Cu_site_A": 0.12, "Bader_charge_e": -0.38}, "emptiest_Cu_site_before_it_was_emptied": {"height_A": 1.19, "neighbours_A": {"Cu": [2.39, 2.49, 2.51, 2.51, 2.51, 2.51, 2.53, 2.53, 2.57, 2.59, 2.59]}, "next_atom_beyond_those_A": 3.48, "Voronoi_volume_A3": 11.8}, "nearest_atom_to_that_site_now_A": 2.18, "Rh_to_that_A": 2.41, "over_the_lowest_form_eV": {"r²SCAN": 0.21}}, {"form": "F", "Rh": {"height_A": 1.2, "neighbours_A": {"Cu": [2.45, 2.51, 2.51, 2.51, 2.54, 2.56, 2.58, 2.62, 2.63, 2.68]}, "next_atom_beyond_those_A": 3.35, "Voronoi_volume_A3": 13.5, "from_the_nearest_Cu_site_A": 0.12, "Bader_charge_e": -0.38}, "emptiest_Cu_site_before_it_was_emptied": {"height_A": 2.2, "neighbours_A": {"Cu": [2.49, 2.51, 2.51, 2.53, 2.53, 2.54, 2.54, 2.54, 2.54, 2.55, 2.57, 2.57]}, "next_atom_beyond_those_A": 3.55, "Voronoi_volume_A3": 11.5}, "nearest_atom_to_that_site_now_A": 2.4, "Rh_to_that_A": 2.4, "over_the_lowest_form_eV": {"r²SCAN": 0.38}}], "lowest_form_over_the_lowest_state_of_Rh_here_eV": {"r²SCAN": 0.97, "PBEsol": 1.07, "RPBE": 0.83}, "main_hops": [{"hop": 1, "between_forms": ["E", "E"], "atoms_that_move_A": [["Rh", 2.3]], "Rh_at_the_top": {"height_A": 1.0, "neighbours_A": {"Cu": [2.42, 2.45, 2.45, 2.49, 2.5, 2.69, 2.69, 2.77, 2.77]}, "next_atom_beyond_those_A": 3.34, "Voronoi_volume_A3": 14.5, "Bader_charge_e": -0.33}, "top_over_its_two_ends_eV": {"r²SCAN": [0.38, 0.38]}, "top_over_the_lowest_form_eV": {"r²SCAN": 0.6}}, {"hop": 2, "between_forms": ["one that isn't listed", "one that isn't listed"], "atoms_that_move_A": [["Rh", 2.31]], "Rh_at_the_top": {"height_A": 1.58, "neighbours_A": {"Cu": [2.42, 2.43, 2.43, 2.44, 2.67, 2.67, 2.68, 2.78, 2.78]}, "next_atom_beyond_those_A": 3.25, "Voronoi_volume_A3": 14.5, "Bader_charge_e": -0.34}, "top_over_the_lowest_form_eV": {"r²SCAN": 1.0}}, {"hop": 3, "between_forms": ["D", "F"], "atoms_that_move_A": [["Rh", 2.34]], "Rh_at_the_top": {"height_A": 1.61, "neighbours_A": {"Cu": [2.42, 2.43, 2.44, 2.45, 2.63, 2.79, 2.8, 2.88]}, "next_atom_beyond_those_A": 3.11, "Voronoi_volume_A3": 14.8, "Bader_charge_e": -0.3}, "top_over_its_two_ends_eV": {"r²SCAN": [0.93, 0.7]}, "top_over_the_lowest_form_eV": {"r²SCAN": 1.08}}], "lowest_route_along_[1-10]": {"hops_in_a_repeat": 5, "repeat_A": {"[1-10]": 2.53, "[33-2]": 0.0}, "highest_hop": 1, "migration_barrier_eV": {"r²SCAN": 0.6, "PBEsol": 0.6, "RPBE": 0.56}}, "lowest_route_along_[33-2]": {"hops_in_a_repeat": 12, "repeat_A": {"[1-10]": 1.26, "[33-2]": 4.19}, "highest_hop": 3, "migration_barrier_eV": {"r²SCAN": 1.08, "PBEsol": 1.08, "RPBE": 0.98}}}, {"defect": "Rh as an interstitial, or on a site beside an interstitial Cu atom", "not_calculated": "The learned potential put this defect's forms, and any routes that it found, over 1 eV above another's."}], "result": {"in the perfect crystal": {"carried_in_r²SCAN_by": "Rh in place of Cu, with one Cu vacancy", "activation_energy_eV": {"r²SCAN": 2.38, "PBEsol": 2.5, "RPBE": 2.11}}, "along [1-10]": {"carried_in_r²SCAN_by": "Rh in place of Cu, with one Cu vacancy", "activation_energy_eV": {"r²SCAN": 1.57, "PBEsol": 1.67, "RPBE": 1.38}}, "along [33-2]": {"carried_in_r²SCAN_by": "Rh in place of Cu, with one Cu vacancy", "activation_energy_eV": {"r²SCAN": 2.06, "PBEsol": 2.15, "RPBE": 1.81}}, "segregation_energy_eV_negative_if_bound": {"r²SCAN": -0.03, "PBEsol": -0.02, "RPBE": 0.0}, "easiest_top_over_the_lowest_state_in_the_perfect_crystal_eV": {"r²SCAN": 1.54, "PBEsol": 1.65, "RPBE": 1.39}, "easiest_direction_less_the_perfect_crystal_eV": {"r²SCAN": -0.82, "PBEsol": -0.83, "RPBE": -0.73}, "agreement": "The methods agree on the sign. In r²SCAN, PBEsol and RPBE the activation energy is lower along the boundary. They span 0.10 eV, or 12% of the largest.", "with_the_segregation_energy_counted": {"about": "That difference plus the segregation energy is the change in the activation energy of the flux of Rh, while it's dilute and in equilibrium with the perfect crystal. A strongly bound one soon fills its sites, and then gains less.", "easiest_direction_less_the_perfect_crystal_eV": {"r²SCAN": -0.85, "PBEsol": -0.85, "RPBE": -0.72}, "agreement": "The methods agree on the sign. In r²SCAN, PBEsol and RPBE that flux has a lower activation energy along the boundary. They span 0.13 eV, or 15% of the largest."}, "second_code": "On the same structures and the relaxations' k-points, r²SCAN gives the easiest route a migration barrier of 0.63 eV in our DFT code and 0.63 eV in VASP, 0% apart.", "log10_rates": {"about": "The common logarithm of (kT/h) exp(−E/kT), per second, with that activation energy as E. The prefactor is assumed, and entropies and correlation are left out, so it may be off by a few powers of ten.", "at_100_C": {"easiest direction": {"r²SCAN": -8.3, "PBEsol": -9.7, "RPBE": -5.7, "spread": 4.0}, "perfect crystal": {"r²SCAN": -19.3, "PBEsol": -20.9, "RPBE": -15.6, "spread": 5.3}}, "at_400_C": {"easiest direction": {"r²SCAN": 1.4, "PBEsol": 0.6, "RPBE": 2.8, "spread": 2.2}, "perfect crystal": {"r²SCAN": -4.7, "PBEsol": -5.6, "RPBE": -2.7, "spread": 2.9}}}}, "structures": {"of": "Rh in place of Cu, with one Cu vacancy, at the boundary, relaxed in r²SCAN", "cell_A": [[5.0567, -8.3857, 0.0], [5.0567, 8.3857, 0.0], [0.0, 0.0, 24.0057]], "boundary_at_z_A": 12.0, "symbols": "Cu Cu Cu Cu Cu Cu Cu Cu Cu Cu Cu Cu Cu Cu Cu Cu Cu Cu Cu Cu Cu Cu Cu Cu Cu Cu Cu Cu Cu Cu Cu Cu Cu Cu Cu Cu Cu Cu Cu Cu Cu Cu Cu Cu Cu Cu Cu Cu Cu Cu Cu Cu Cu Cu Cu Cu Cu Cu Cu Cu Cu Cu Cu Cu Cu Cu Cu Cu Cu Cu Cu Cu Cu Cu Cu Cu Cu Cu Cu Cu Cu Cu Cu Cu Cu Cu Cu Cu Cu Cu Cu Cu Cu Cu Cu Cu Cu Cu Cu Cu Cu Cu Cu Cu Cu Cu Cu Cu Cu Cu Cu Cu Cu Cu Cu Cu Cu Cu Cu Cu Cu Cu Cu Cu Cu Cu Cu Cu Cu Cu Cu Cu Cu Cu Cu Cu Cu Cu Cu Cu Cu Cu Cu Cu Cu Cu Cu Cu Cu Cu Cu Cu Cu Cu Cu Cu Cu Cu Cu Cu Cu Cu Cu Cu Cu Cu Cu Cu Cu Cu Cu Cu Cu Cu Rh", "lowest_form_A": [[3.16, 2.12, 0.0], [1.9, 0.2, 1.2], [1.9, 0.2, 22.81], [5.69, 2.12, 0.0], [4.42, 0.2, 1.2], [4.42, 0.2, 22.81], [6.95, 6.31, 0.0], [5.69, 4.39, 1.2], [5.69, 4.39, 22.81], [6.95, -2.08, 0.0], [5.69, -4.0, 1.2], [5.69, -4.0, 22.81], [8.22, 2.12, 0.0], [6.95, 0.2, 1.2], [6.95, 0.2, 22.81], [9.48, 6.31, 0.0], [8.22, 4.39, 1.2], [8.22, 4.39, 22.81], [9.48, -2.08, 0.0], [8.22, -4.0, 1.2], [8.22, -4.0, 22.81], [10.75, 2.12, 0.0], [9.48, 0.2, 1.2], [9.48, 0.2, 22.81], [1.9, 2.47, 2.21], [0.64, 0.57, 3.33], [3.16, 2.85, 4.38], [1.91, 0.95, 5.48], [1.91, 3.23, 6.54], [0.64, 1.33, 7.62], [3.2, 3.62, 8.7], [1.94, 1.71, 9.78], [1.97, 3.99, 10.81], [1.94, 3.99, 13.19], [1.93, 1.7, 14.22], [3.2, 3.62, 15.29], [0.65, 1.33, 16.38], [1.92, 3.24, 17.46], [1.91, 0.95, 18.53], [3.17, 2.85, 19.62], [0.64, 0.57, 20.68], [1.9, 2.47, 21.8], [4.42, 2.47, 2.21], [3.16, 0.57, 3.33], [5.69, 2.85, 4.38], [4.43, 0.95, 5.48], [4.43, 3.24, 6.54], [3.18, 1.34, 7.64], [5.68, 3.62, 8.7], [4.45, 1.76, 9.83], [3.22, 2.07, 11.99], [4.46, 4.01, 13.02], [4.45, 1.74, 14.18], [5.7, 3.62, 15.29], [3.18, 1.34, 16.37], [4.44, 3.24, 17.46], [4.44, 0.95, 18.53], [5.7, 2.85, 19.63], [3.16, 0.57, 20.68], [4.42, 2.47, 21.8], [5.69, 6.66, 2.2], [4.43, 4.76, 3.33], [6.96, 7.04, 4.38], [5.7, 5.14, 5.47], [5.7, 7.42, 6.52], [4.43, 5.52, 7.63], [6.97, 7.8, 8.67], [5.68, 5.88, 9.8], [5.71, 8.14, 10.79], [4.45, 6.29, 11.98], [5.72, 8.15, 13.2], [5.7, 5.89, 14.19], [6.97, 7.8, 15.33], [4.44, 5.52, 16.37], [5.7, 7.42, 17.48], [5.7, 5.14, 18.53], [6.96, 7.04, 19.63], [4.43, 4.76, 20.68], [5.69, 6.66, 21.8], [5.69, -1.72, 2.2], [4.43, -3.62, 3.33], [6.95, -1.34, 4.38], [5.7, -3.25, 5.48], [5.7, -0.96, 6.54], [4.43, -2.87, 7.65], [6.97, -0.58, 8.68], [5.71, -2.49, 9.81], [5.7, -0.2, 10.81], [4.44, -2.11, 12.0], [5.71, -0.21, 13.2], [5.71, -2.48, 14.2], [6.98, -0.58, 15.32], [4.44, -2.86, 16.37], [5.7, -0.96, 17.47], [5.7, -3.24, 18.52], [6.96, -1.34, 19.63], [4.43, -3.62, 20.67], [5.69, -1.72, 21.8], [6.95, 2.47, 2.21], [5.69, 0.57, 3.33], [8.22, 2.85, 4.38], [6.96, 0.95, 5.48], [6.96, 3.23, 6.54], [5.7, 1.34, 7.65], [8.22, 3.61, 8.69], [6.96, 1.72, 9.8], [6.9, 3.98, 10.82], [5.72, 2.05, 12.0], [6.98, 3.99, 13.19], [6.97, 1.71, 14.21], [8.23, 3.62, 15.33], [5.7, 1.34, 16.36], [6.96, 3.24, 17.46], [6.96, 0.95, 18.53], [8.22, 2.85, 19.62], [5.69, 0.57, 20.68], [6.95, 2.47, 21.8], [8.22, 6.66, 2.2], [6.96, 4.76, 3.33], [9.49, 7.04, 4.38], [8.22, 5.14, 5.48], [8.23, 7.42, 6.54], [6.96, 5.52, 7.63], [9.49, 7.81, 8.68], [8.22, 5.9, 9.81], [8.24, 8.19, 10.8], [6.97, 6.25, 12.0], [8.24, 8.18, 13.2], [8.24, 5.91, 14.2], [9.5, 7.81, 15.32], [6.96, 5.52, 16.37], [8.23, 7.42, 17.47], [8.23, 5.14, 18.53], [9.49, 7.04, 19.63], [6.96, 4.76, 20.68], [8.22, 6.66, 21.8], [8.22, -1.72, 2.2], [6.95, -3.62, 3.33], [9.48, -1.34, 4.37], [8.22, -3.25, 5.47], [8.22, -0.96, 6.53], [6.97, -2.87, 7.64], [9.49, -0.59, 8.67], [8.25, -2.5, 9.81], [8.24, -0.2, 10.8], [6.99, -2.12, 12.0], [8.24, -0.2, 13.19], [8.25, -2.49, 14.18], [9.5, -0.59, 15.33], [6.98, -2.86, 16.36], [8.23, -0.96, 17.48], [8.23, -3.24, 18.53], [9.49, -1.34, 19.63], [6.96, -3.62, 20.68], [8.22, -1.72, 21.8], [9.48, 2.47, 2.21], [8.22, 0.57, 3.33], [10.75, 2.85, 4.38], [9.49, 0.95, 5.47], [9.49, 3.23, 6.55], [8.23, 1.33, 7.63], [10.77, 3.61, 8.7], [9.49, 1.7, 9.78], [9.48, 4.0, 10.81], [8.21, 2.08, 12.0], [9.5, 4.0, 13.2], [9.49, 1.7, 14.23], [10.77, 3.61, 15.32], [8.23, 1.33, 16.38], [9.5, 3.23, 17.47], [9.49, 0.95, 18.53], [10.76, 2.85, 19.62], [8.22, 0.57, 20.68], [9.48, 2.47, 21.8], [0.66, 2.04, 11.99]], "top_of_the_easiest_route_A": [[3.16, 2.12, 0.0], [1.9, 0.2, 1.2], [1.9, 0.2, 22.81], [5.69, 2.12, 0.0], [4.42, 0.2, 1.2], [4.42, 0.2, 22.81], [6.95, 6.31, 0.0], [5.69, 4.39, 1.2], [5.69, 4.39, 22.81], [6.95, -2.08, 0.0], [5.69, -4.0, 1.2], [5.69, -4.0, 22.81], [8.22, 2.12, 0.0], [6.95, 0.2, 1.2], [6.95, 0.2, 22.81], [9.48, 6.31, 0.0], [8.22, 4.39, 1.2], [8.22, 4.39, 22.81], [9.48, -2.08, 0.0], [8.22, -4.0, 1.2], [8.22, -4.0, 22.81], [10.75, 2.12, 0.0], [9.48, 0.2, 1.2], [9.48, 0.2, 22.81], [1.9, 2.48, 2.2], [0.64, 0.58, 3.33], [3.17, 2.86, 4.36], [1.91, 0.97, 5.48], [1.9, 3.26, 6.5], [0.67, 1.38, 7.65], [3.18, 3.67, 8.58], [1.94, 1.82, 9.87], [0.65, 2.05, 12.0], [1.87, 3.92, 13.12], [1.9, 1.66, 14.23], [3.18, 3.58, 15.28], [0.64, 1.3, 16.37], [1.91, 3.21, 17.45], [1.9, 0.92, 18.53], [3.17, 2.83, 19.62], [0.64, 0.56, 20.68], [1.9, 2.47, 21.8], [4.43, 2.48, 2.2], [3.16, 0.58, 3.33], [5.7, 2.86, 4.37], [4.43, 0.97, 5.48], [4.44, 3.26, 6.5], [3.18, 1.37, 7.65], [5.67, 3.65, 8.71], [4.41, 1.82, 9.87], [3.18, 1.85, 12.12], [4.49, 3.92, 13.12], [4.46, 1.66, 14.23], [5.7, 3.58, 15.31], [3.17, 1.3, 16.37], [4.43, 3.21, 17.45], [4.43, 0.93, 18.53], [5.69, 2.83, 19.62], [3.16, 0.56, 20.68], [4.42, 2.47, 21.8], [5.69, 6.67, 2.2], [4.43, 4.77, 3.32], [6.96, 7.06, 4.37], [5.71, 5.16, 5.46], [5.71, 7.46, 6.52], [4.46, 5.56, 7.6], [6.97, 7.84, 8.69], [5.68, 5.9, 9.8], [5.71, 8.19, 10.8], [4.44, 6.2, 11.95], [5.71, 8.14, 13.18], [5.7, 5.86, 14.18], [6.96, 7.76, 15.33], [4.43, 5.49, 16.35], [5.69, 7.4, 17.47], [5.69, 5.12, 18.52], [6.96, 7.02, 19.63], [4.43, 4.75, 20.68], [5.69, 6.66, 21.8], [5.69, -1.72, 2.2], [4.42, -3.61, 3.33], [6.96, -1.32, 4.37], [5.69, -3.22, 5.47], [5.69, -0.93, 6.53], [4.44, -2.84, 7.65], [6.95, -0.52, 8.64], [5.74, -2.49, 9.8], [5.7, -0.2, 10.8], [4.45, -2.14, 12.0], [5.72, -0.25, 13.18], [5.72, -2.52, 14.18], [6.98, -0.62, 15.31], [4.44, -2.9, 16.37], [5.71, -0.99, 17.47], [5.7, -3.27, 18.52], [6.96, -1.36, 19.63], [4.43, -3.64, 20.68], [5.69, -1.73, 21.8], [6.96, 2.48, 2.2], [5.69, 0.58, 3.33], [8.22, 2.87, 4.39], [6.96, 0.97, 5.48], [6.96, 3.26, 6.55], [5.68, 1.38, 7.65], [8.23, 3.63, 8.71], [6.95, 1.73, 9.8], [6.91, 3.99, 10.82], [5.71, 2.04, 12.0], [6.99, 3.95, 13.2], [6.98, 1.67, 14.19], [8.23, 3.57, 15.34], [5.71, 1.3, 16.38], [6.96, 3.2, 17.47], [6.96, 0.92, 18.53], [8.22, 2.83, 19.63], [5.69, 0.56, 20.68], [6.95, 2.47, 21.8], [8.22, 6.67, 2.2], [6.96, 4.77, 3.33], [9.48, 7.06, 4.37], [8.23, 5.16, 5.48], [8.23, 7.45, 6.54], [6.96, 5.54, 7.64], [9.49, 7.83, 8.69], [8.24, 5.9, 9.82], [8.23, 8.17, 10.81], [6.97, 6.24, 12.0], [8.24, 8.08, 13.24], [8.24, 5.84, 14.22], [9.51, 7.76, 15.34], [6.96, 5.49, 16.37], [8.23, 7.4, 17.47], [8.22, 5.12, 18.53], [9.49, 7.02, 19.63], [6.96, 4.75, 20.68], [8.22, 6.66, 21.8], [8.22, -1.72, 2.2], [6.95, -3.61, 3.32], [9.49, -1.32, 4.37], [8.23, -3.22, 5.46], [8.23, -0.93, 6.52], [6.95, -2.82, 7.6], [9.52, -0.52, 8.64], [8.24, -2.34, 9.67], [8.23, -0.18, 10.8], [6.98, -2.18, 11.95], [8.24, -0.25, 13.18], [8.24, -2.55, 14.15], [9.49, -0.62, 15.31], [6.97, -2.9, 16.35], [8.23, -0.99, 17.47], [8.22, -3.27, 18.52], [9.49, -1.36, 19.63], [6.96, -3.64, 20.68], [8.22, -1.73, 21.8], [9.48, 2.48, 2.2], [8.22, 0.58, 3.34], [10.74, 2.86, 4.37], [9.5, 0.97, 5.48], [9.5, 3.26, 6.55], [8.23, 1.37, 7.63], [10.8, 3.65, 8.72], [9.52, 1.73, 9.8], [9.55, 3.99, 10.82], [8.24, 2.07, 11.99], [9.49, 3.95, 13.2], [9.5, 1.67, 14.2], [10.76, 3.58, 15.31], [8.23, 1.29, 16.37], [9.5, 3.2, 17.47], [9.49, 0.92, 18.53], [10.76, 2.83, 19.62], [8.22, 0.56, 20.68], [9.48, 2.47, 21.8], [3.18, 4.03, 11.0]]}, "run_times": ["search for forms and paths on the learned potential PET-MAD, 14 runs (107 to 176 atoms): 2 to 3,417 s each on 8 vCPUs (AMD EPYC, Intel Xeon).", "search for forms and paths on the learned potential PET-MAD, 2 runs (175 to 177 atoms): 1,212 to 4,994 s each on 16 vCPUs (AMD EPYC, Intel Xeon).", "force constants on the learned potential PET-MAD, from which DFT's optimiser starts, 12 runs (175 to 176 atoms): 71 to 188 s each on 8 vCPUs (AMD EPYC, Intel Xeon).", "r²SCAN relaxations of forms, paths and saddles in our DFT code, 13 runs (175 to 176 atoms): 12 to 54 s each on one H100.", "r²SCAN single point, with a search for lower electronic states, in our DFT code, 17 runs (107 to 176 atoms): 34 to 77 s each on one H100.", "PBEsol stresses of the perfect crystal, for its lattice, in our DFT code (1 atoms): 4 s on 16 vCPUs (AMD EPYC).", "PBEsol single point, with a search for lower electronic states, in our DFT code, 5 runs (175 to 176 atoms): 27 to 34 s each on one H100.", "RPBE stresses of the perfect crystal, for its lattice, in our DFT code (1 atoms): 5 s on 16 vCPUs (AMD EPYC).", "RPBE single point, with a search for lower electronic states, in our DFT code, 5 runs (175 to 176 atoms): 29 to 38 s each on one H100.", "r²SCAN single point, with a search for lower electronic states, in our DFT code, 2 runs (108 to 176 atoms): 371 to 789 s each on 16 vCPUs (AMD EPYC).", "PBEsol single point, with a search for lower electronic states, in our DFT code (176 atoms): 521 s on 16 vCPUs (AMD EPYC).", "RPBE single point, with a search for lower electronic states, in our DFT code (176 atoms): 469 s on 16 vCPUs (AMD EPYC).", "r²SCAN relaxations of forms, paths and saddles in our DFT code, 7 runs (107 to 108 atoms): 177 to 686 s each on 8 vCPUs (AMD EPYC 9755).", "PBEsol single point, with a search for lower electronic states, in our DFT code, 5 runs (107 to 108 atoms): 311 to 876 s each on 8 vCPUs (AMD EPYC, AMD EPYC 9755).", "RPBE single point, with a search for lower electronic states, in our DFT code, 5 runs (107 to 108 atoms): 339 to 946 s each on 8 vCPUs (AMD EPYC, AMD EPYC 9755)."]}